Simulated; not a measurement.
{"formula": "MgNi2Sn4", "space_group": "R-3m", "property": "orbital make-up of the electronic states", "method": {"name": "r²SCAN, with Löwdin's projections of the states", "program": "our DFT code", "known_error": "In our tests on 61 crystals, our DFT code and VASP agreed within 0.05 eV on a centre and 1 point on a share nine times in ten, but another choice of orbitals often changes a share by 10 to 60% of itself, and typically moves a centre by 0.1 eV, or by 0.3 for an early metal's d and 0.7 for a metal's p."}, "notes": ["Our DFT code projects the states on free atoms' orbitals, made orthogonal by Löwdin's method, and our own script averages over energy, so counts and shares are approximate.", "A shell's centre is the mean energy of the middle 80% of its filled states, over all its element's atoms, and its marks are the means around their 10% and 90% points. Its count includes its share of the bonds, so a formally empty shell has one too.", "Energies are from the Fermi level, and states are counted down to −12 eV, or −17 for Sn 5s and Sn 5p. A shell may have gaps between its marks, so its centre is a mean and needn't be a level. Weight in a distant band can pull a mark far out, and the centre too.", "Densities of states are of both spins, and are converged to about 5%, except beside narrow peaks and in dips. Those at the Fermi level are averaged over about 0.1 eV, so beside a steep edge they take in its tail.", "The rest of the states lies in shells that aren't named, such as most elements' outer s, or in no orbital, as between the atoms. Most metals' empty p shells aren't projected on, so their neighbours' counts and shares take in part of that weight.", "These states are calculated without spin–orbit coupling, which would split Sn 5p.", "The remaining notes are on the crystal's structure and ground state.", "r²SCAN puts grey tin, the reference for Sn, about 0.1 eV per atom too far below white tin, the metal (against the real difference in Mehl et al., arXiv:2010.07168). So a metal's formation energy can be about 0.1 eV too high for each Sn atom, as our fit to measured intermetallics also finds, with a wide scatter. That changes its energy above the hull only where elemental Sn is a competing phase."], "structure": {"cell": {"a": 4.278, "c": 27.165}, "sites": [["Mg", "3a", 0, 0, 0], ["Ni", "6c", 0, 0, 0.1012], ["Sn", "6c", 0, 0, 0.201], ["Sn", "6c", 0, 0, 0.3962]], "relaxed_in": "r²SCAN", "starting_structure": "a calculated one from the Open Quantum Materials Database"}, "values": {"filled_shells": {"Ni 3d": {"electrons_per_atom": 8.9, "centre_eV": -2.18, "lower_mark_eV": -3.4, "upper_mark_eV": -1.2}, "Sn 5s": {"electrons_per_atom": 1.5, "centre_eV": -7.57, "lower_mark_eV": -10.4, "upper_mark_eV": -3.0}, "Sn 5p": {"electrons_per_atom": 2.9, "centre_eV": -3.38, "lower_mark_eV": -7.8, "upper_mark_eV": -0.8}}, "states_at_the_fermi_level_per_eV_per_atom": 0.33, "mean_states_per_eV_per_atom_in_ranges_from_the_fermi_level": {"−1.5 to 0 eV": 0.56, "−0.3 to 0 eV": 0.36, "0 to 0.3 eV": 0.31, "0 to 1.5 eV": 0.33}, "shares_at_the_fermi_level_percent": {"Sn 5p": 53, "Ni 3d": 26, "Sn 5s": 11, "the rest": 10}, "states_at_the_fermi_level_per_eV_per_atom_of_its_element": {"Ni 3d": 0.31, "Sn 5s": 0.062, "Sn 5p": 0.31}}, "ground_state": {"method": "r²SCAN", "program": "our DFT code", "energy_above_hull_meV_per_atom": 4, "magnetic_order": "none"}, "notes_on_the_results": {"notes": ["Within 1.5 eV of the Fermi level the density of states, per eV and atom and averaged over about 0.1 eV, is highest (1.03) at the lower end of that range. Within 1.5 eV of the Fermi level it is lowest (0.26) at +1.40 eV."]}, "run_times": {"this_property": ["Our DFT code, r²SCAN single point with density of states (7 atoms, 10×10×10 k-mesh, 18×18×18 k-mesh for the density of states): 27 s on 16 vCPUs (AMD EPYC)."]}}